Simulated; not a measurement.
{"formula": "Hg2TcCl8", "space_group": "C2/m", "property": "effective masses", "method": {"name": "r²SCAN+rVV10 without spin–orbit coupling or phonons, as the bare bands' conductivity masses, averaged over each edge's carriers at 300 K", "program": "The DFT code and BoltzTraP2 26.3.1"}, "notes": ["The layers lie in the bc plane.", "A carrier's mass is the harmonic mean over directions.", "The distance to the next band is the least at one k-point, among the states within 0.1 eV of the edge.", "Spin–orbit coupling on its heavy atoms can change the masses markedly.", "The moments are held in their order, which a real crystal may have lost at 300 K. Another order, even of nearly the same energy, can halve or double a heavy mass.", "Values are capped at 50 mₑ. A heavier mass is only rough, and the interpolation's noise can make it far too light.", "The remaining notes are on the crystal's structure and ground state.", "Without a U, the gap in r²SCAN+rVV10 of a compound with moments on an open d shell can be several times too narrow.", "r²SCAN+rVV10 can choose the wrong magnetic order, or give one to a crystal that really has none."], "caution": "Some of these results are doubtful; see the notes after them.", "structure": {"cell": {"a": 11.59, "b": 7.85, "c": 6.358, "beta": 90.3}, "sites": [["Hg", "4g", 0, 0.2788, 0], ["Tc", "2c", 0, 0, 0.5], ["Cl", "4i", 0.1194, 0, 0.8039], ["Cl", "4i", 0.3616, 0, 0.152], ["Cl", "8j", 0.118, 0.2126, 0.3522]], "relaxed_in": "r²SCAN+rVV10", "starting_structure": "a calculated one from the Alexandria database"}, "values": {"electron_mass_mₑ": 17, "electron_masses_by_direction_mₑ": {"along b": 8.2, "at 12° from c": 24, "at 12° from the normal to the bc plane": "over 50"}, "electron_mass_within_layers_mₑ": 12, "electron_density_of_states_mass_mₑ": 13, "effective_density_of_conduction_states_at_300_K_per_cm3": 1.2e+21, "distance_to_the_next_conduction_band_of_its_spin_eV": 0.0, "hole_mass_mₑ": 9.4, "hole_masses_by_direction_mₑ": {"at 2° from [10−1]": 6.5, "along b": 7.5, "at 30° from the normal to the ab plane": 32}, "hole_mass_within_layers_mₑ": 10, "hole_density_of_states_mass_mₑ": 9.1, "effective_density_of_valence_states_at_300_K_per_cm3": 6.9e+20, "distance_to_the_next_valence_band_of_its_spin_eV": 0.07}, "ground_state": {"method": "r²SCAN+rVV10", "program": "dft", "energy_above_hull_meV_per_atom": 29, "magnetic_order": "antiferromagnetic"}, "notes_on_the_results": {"notes": ["Electrons: 8.24 mₑ along b, 24.2 at 12° from c and 57 at 12° from the normal to the bc plane, with a harmonic mean of 16.7. Within the layers the mass runs from 8.24 mₑ along b to 24.8 along c, with a harmonic mean of 12.4. Their density-of-states mass, with all bands and valleys, is 13.4 mₑ. At the edge's own wavevector, the next band of its spin lies 0.10 eV higher. Among the states within 0.1 eV of the edge, that vertical distance falls to zero.", "The magnetic cell is twice as large as the crystal's primitive cell. That folds the bands, so the next band can be the same one, brought from another wavevector."], "on_the_method": {"known_error": "We have no test on magnets or on bands as narrow as its electrons' and holes', whose masses depend strongly on the functional, and whose real carriers often hop as small polarons."}}, "run_times": {"this_property": ["r²SCAN+rVV10 single point with band energies, 5 runs (22 atoms, 75 k-points, spin-polarised): from 17 s (bands at 32 k-points) to 2.3 min (bands at 320 k-points) on 16 vCPUs, summing to 5.3 min.", "BoltzTraP2, band interpolation and Boltzmann transport (22 atoms, 18 bands, 421 irreducible k-points): 6 s on 4 vCPUs (Intel Xeon).", "Together these used 86 vCPU-minutes."]}}